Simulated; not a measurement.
{"formula": "C12H14N2O5", "space_group": "P-1", "property": "band gap", "method": {"name": "HSE06, without phonons or spin–orbit coupling, but for the values that name the coupling", "program": "dft", "known_error": ""}, "notes": ["HSE06's band edges were sought on its k-mesh, at points where the ground state's bands lie at or near their edges, and where its own levels pointed to a narrower gap. So a place that symmetry doesn't fix is usually taken from those bands, and is only rough.", "Coordinates of k are in the reciprocal axes of the conventional cell."], "values": {"band_gap_eV": 3.56, "gap_type": "indirect", "valence_top_at": "zone-boundary point k = (0, 0, 0.5)", "conduction_bottom_at": "zone-boundary point k = (0, 0.5, 0)", "least_direct_gap_eV": 3.63, "least_direct_gap_at": "near k = (0.11, 0.26, 0.31)", "band_gap_with_spin_orbit_eV": 3.56}, "structure": {"cell": {"a": 6.389, "b": 6.858, "c": 13.815, "alpha": 93.97, "beta": 97.62, "gamma": 103.51}, "sites": [["C", "2i", 0.0042, 0.2643, 0.1253], ["C", "2i", 0.1299, 0.1977, 0.2131], ["C", "2i", 0.1548, 0.3287, 0.0501], ["C", "2i", 0.2168, 0.0203, 0.1811], ["C", "2i", 0.2356, 0.4303, 0.4766], ["C", "2i", 0.2519, 0.3262, 0.5584], ["C", "2i", 0.261, 0.6373, 0.4909], ["C", "2i", 0.2928, 0.4278, 0.6526], ["C", "2i", 0.2998, 0.7423, 0.5837], ["C", "2i", 0.307, 0.1959, 0.035], ["C", "2i", 0.3149, 0.636, 0.6649], ["C", "2i", 0.3157, 0.3094, 0.7385], ["H", "2i", 0.0254, 0.1522, 0.2681], ["H", "2i", 0.0643, 0.6112, 0.8521], ["H", "2i", 0.0642, 0.3356, 0.9779], ["H", "2i", 0.1334, 0.8604, 0.9073], ["H", "2i", 0.083, 0.8841, 0.1628], ["H", "2i", 0.205, 0.3537, 0.4032], ["H", "2i", 0.2327, 0.1648, 0.5494], ["H", "2i", 0.2653, 0.3233, 0.2467], ["H", "2i", 0.2591, 0.4807, 0.0721], ["H", "2i", 0.3173, 0.9032, 0.5934], ["H", "2i", 0.3321, 0.9871, 0.2393], ["H", "2i", 0.3439, 0.7149, 0.7379], ["H", "2i", 0.3643, 0.3328, 0.8807], ["H", "2i", 0.4295, 0.9691, 0.0797], ["O", "2i", 0.2109, 0.6532, 0.3233], ["O", "2i", 0.2528, 0.9291, 0.4178], ["O", "2i", 0.3111, 0.1301, 0.7292], ["O", "2i", 0.3432, 0.4189, 0.8237], ["O", "2i", 0.4146, 0.2146, 0.9645], ["N", "2i", 0.241, 0.7476, 0.4046], ["N", "2i", 0.3286, 0.0589, 0.0961]], "relaxed_in": "r²SCAN+rVV10", "starting_structure": "a measured one from the Crystallography Open Database"}, "ground_state": {"method": "r²SCAN+rVV10", "program": "dft", "energy_above_hull_meV_per_atom": 256, "band_gap_eV": 2.53, "magnetic_order": "none"}, "notes_on_the_results": {"notes": ["Spin–orbit coupling doesn't change the gap in r²SCAN on this structure, and so is taken not to change HSE06's.", "The remaining notes are on the crystal's structure and ground state.", "Its volume ends 7% smaller than in the measured structure from which it began. The calculation leaves out thermal and zero-point expansion."]}, "run_times": {"this_property": ["HSE06 single point with band energies (66 atoms, 18 k-points, bands at 7 k-points): 31 s on 32 vCPUs (Intel Xeon).", "r²SCAN single point, 2 runs (66 atoms): 12 s (18 k-points) and 17 s (72 k-points) on 16 vCPUs.", "r²SCAN single point with band energies, 3 runs (66 atoms, 18 k-points): from 10 s (bands at 15 k-points) to 21 s (bands at 78 k-points) on 16 vCPUs (AMD EPYC), summing to 51 s.", "r²SCAN+SOC single point with band energies (66 atoms, 18 k-points, with a search for the band edges over many further k-points): 24 s on 16 vCPUs (AMD EPYC).", "Together these used 44 vCPU-minutes.", "Of these, the runs added for a study of the band edges with spin–orbit coupling (methods run: r²SCAN, r²SCAN+SOC) used 28 vCPU-minutes.", "A calculation may also rest on runs that weren't added for it."]}}